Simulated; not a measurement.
{"formula": "C5H6OS", "space_group": "P2_1/c", "property": "spin–orbit splittings at the band edges", "method": {"name": "r²SCAN with spin–orbit coupling", "program": "dft", "known_error": "In our tests on 11 semiconductors with no atom heavier than tellurium, r²SCAN's split-off energies were typically 5% under the measured ones (in Carrier and Wei, arXiv:cond-mat/0403409), while its gaps are usually too narrow, and its spin splittings have had only one test against measurement (Sakano et al., arXiv:1205.3005)."}, "notes": ["The bands, and so the gap, were made self-consistent with spin–orbit coupling, with no atom moved.", "The crystal has an inversion, which with time reversal keeps every level twofold, so no band's spins are split.", "Coordinates of k are in the reciprocal axes of the conventional cell.", "The remaining notes are on the crystal's structure and ground state.", "In a crystal of molecules, the gap in r²SCAN+rVV10 was typically 35 to 45% narrower than by G₀W₀ in our tests."], "values": {"r²SCAN_gap_without_the_coupling_eV": 3.75, "r²SCAN_gap_with_the_coupling_eV": 3.76, "valence_top_at": "near k = (0.08, 0, −0.25)", "conduction_bottom_at": "Γ", "valence_spin_splitting_meV": 0, "valence_spin_splitting_coefficient_α_eV_Å": 0, "conduction_spin_splitting_meV": 0, "conduction_spin_splitting_coefficient_α_eV_Å": 0}, "structure": {"cell": {"a": 10.909, "b": 7.435, "c": 6.706, "beta": 105.86}, "sites": [["C", "4e", 0.086, -0.0029, 0.3036], ["C", "4e", 0.1363, 0.1185, 0.1951], ["C", "4e", 0.1763, 0.572, 0.9827], ["C", "4e", 0.295, 0.0007, 0.5053], ["C", "4e", 0.3974, 0.6468, 0.3118], ["H", "4e", -0.0133, 0.5419, 0.7586], ["H", "4e", 0.0901, 0.1921, 0.056], ["H", "4e", 0.1546, 0.6704, 0.087], ["H", "4e", 0.331, 0.5924, 0.3927], ["H", "4e", 0.3656, 0.7201, 0.75], ["H", "4e", 0.4929, 0.6559, 0.4161], ["O", "4e", 0.4061, 0.5282, 0.1483], ["S", "4e", 0.2964, 0.152, 0.3094]], "relaxed_in": "r²SCAN+rVV10", "starting_structure": "a measured one from the Crystallography Open Database"}, "ground_state": {"method": "r²SCAN+rVV10", "program": "dft", "energy_above_hull_meV_per_atom": 238, "magnetic_order": "none"}, "notes_on_the_results": {"notes": ["Without the coupling, neither edge is a threefold level that lies clear of the other bands, so no split-off energy is given.", "The remaining notes are on the crystal's structure and ground state.", "Its volume ends 5% smaller than in the measured structure from which it began. The calculation leaves out thermal and zero-point expansion."]}, "run_times": {"this_property": ["r²SCAN single point, 2 runs (52 atoms): 12 s (72 k-points) and 18 s (24 k-points) on 16 vCPUs (Intel Xeon).", "r²SCAN single point with band energies, 2 runs (52 atoms, 24 k-points): 12 s (bands at 15 k-points) and 20 s (bands at 37 k-points) on 16 vCPUs (Intel Xeon).", "r²SCAN+SOC single point with band energies (52 atoms, 24 k-points, with a search for the band edges over many further k-points): 29 s on 16 vCPUs (Intel Xeon).", "Together these used 24 vCPU-minutes."]}}